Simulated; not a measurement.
{"formula": "C2H6N8O5", "space_group": "P-1", "property": "spin–orbit splittings at the band edges", "method": {"name": "r²SCAN with spin–orbit coupling", "program": "dft", "known_error": "In our tests on 11 semiconductors with no atom heavier than tellurium, r²SCAN's split-off energies were typically 5% under the measured ones (in Carrier and Wei, arXiv:cond-mat/0403409), while its gaps are usually too narrow, and its spin splittings have had only one test against measurement (Sakano et al., arXiv:1205.3005)."}, "notes": ["The bands, and so the gap, were made self-consistent with spin–orbit coupling, with no atom moved.", "The crystal has an inversion, which with time reversal keeps every level twofold, so no band's spins are split.", "Coordinates of k are in the reciprocal axes of the conventional cell.", "The remaining notes are on the crystal's structure and ground state.", "In a crystal of molecules, the gap in r²SCAN+rVV10 was typically 35 to 45% narrower than by G₀W₀ in our tests."], "values": {"r²SCAN_gap_without_the_coupling_eV": 3.83, "r²SCAN_gap_with_the_coupling_eV": 3.83, "valence_top_at": "near k = (0.25, 0.17, −0.42)", "conduction_bottom_at": "near k = (0.52, 0.27, 0.21)", "valence_spin_splitting_meV": 0, "valence_spin_splitting_coefficient_α_eV_Å": 0, "conduction_spin_splitting_meV": 0, "conduction_spin_splitting_coefficient_α_eV_Å": 0}, "structure": {"cell": {"a": 5.631, "b": 7.576, "c": 9.452, "alpha": 79.33, "beta": 88.4, "gamma": 77.42}, "sites": [["C", "2i", 0.0849, 0.2455, 0.4111], ["C", "2i", 0.1445, 0.1624, 0.5504], ["H", "2i", 0.0751, 0.7854, 0.9767], ["H", "2i", 0.1743, 0.2297, 0.3108], ["H", "2i", 0.1977, 0.3521, 0.8889], ["H", "2i", 0.297, 0.06, 0.6], ["H", "2i", 0.3313, 0.1563, -0.0012], ["H", "2i", 0.3301, 0.3623, 0.0462], ["O", "2i", 0.0159, 0.2877, 0.0712], ["O", "2i", 0.2577, 0.8979, 0.0408], ["O", "2i", 0.3717, 0.92, 0.2539], ["O", "2i", 0.4128, 0.7675, 0.706], ["O", "2i", 0.4538, 0.4944, 0.1508], ["N", "2i", 0.0427, 0.7628, 0.3709], ["N", "2i", 0.0492, 0.7949, 0.2227], ["N", "2i", 0.1311, 0.6357, 0.5814], ["N", "2i", 0.2122, 0.6369, 0.4488], ["N", "2i", 0.2335, 0.2891, 0.995], ["N", "2i", 0.2339, 0.8724, 0.1769], ["N", "2i", 0.264, 0.5152, 0.6937], ["N", "2i", 0.4105, 0.6032, 0.7484]], "relaxed_in": "r²SCAN+rVV10", "starting_structure": "a measured one from the Crystallography Open Database"}, "ground_state": {"method": "r²SCAN+rVV10", "program": "dft", "energy_above_hull_meV_per_atom": 690, "magnetic_order": "none"}, "notes_on_the_results": {"notes": ["Without the coupling, neither edge is a threefold level that lies clear of the other bands, so no split-off energy is given.", "The remaining notes are on the crystal's structure and ground state.", "Its volume ends 5% smaller than in the measured structure from which it began. The calculation leaves out thermal and zero-point expansion."]}, "run_times": {"this_property": ["r²SCAN single point, 2 runs (42 atoms): 6 s (24 k-points) and 14 s (112 k-points) on 16 vCPUs (AMD EPYC).", "r²SCAN single point with band energies, 3 runs (42 atoms, 24 k-points): from 7 s (bands at 15 k-points) to 13 s (bands at 53 k-points) on 16 vCPUs (AMD EPYC), summing to 32 s.", "r²SCAN+SOC single point with band energies (42 atoms, 24 k-points, with a search for the band edges over many further k-points): 18 s on 16 vCPUs (Intel Xeon).", "Together these used 19 vCPU-minutes."]}}